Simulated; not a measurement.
{"material": "amorphous SiO₂/largely crystalline HfO₂ with an oxide layer of U, at 3.6×10¹⁴ cations/cm²", "family": "thinner and thicker dipole layers between amorphous silica and largely crystalline hafnia", "design": {"dopant": "U", "codopant": null, "share": 50, "cations": 4}, "added_cations_1e14_per_cm2": {"U": 3.63}, "method": "Learned potentials made this structure. NEP89 quenched the two films, and PET-MAD relaxed them, and then, with every mass set to 25 u, melted the middle of the stack at 5000 K, held it at 3200 K for 4.5 ps, cooled it to 1400 K in 9 ps and then to 100 K, and relaxed it. r²SCAN at 500 eV (PAW, Γ point, dipole correction) then relaxed it for up to 12 steps, towards 0.12 eV/Å. Atoms tagged 0 stayed where the potentials put them, and those tagged 2 moved as one body. The undoped stacks' and crystalline oxides' values were calculated beforehand in the DFT code, with the same PAW files. A threshold shift is the vacuum step of a blank, which is the same stack with a layer of HfO₂, less this stack's. The blank's layer has as many cations as this one. What HSE06 adds to the blank is taken from a blank with eight. No cell was tested for whether bonds still join the silica to the hafnia.", "check_against_measurements": "At this dose the method failed its check. With La, Al and Y, mean shifts from the blank were 0.165 V off, where predicting no shift gives 0.166, though the three came out in the measured order. From the stack with no layer, which wasn't the check's zero, they were 0.05 V off. The measured values were interpolated or scaled from other doses, and the other elements and quantities are unchecked at this one. No measured shift was compared for U.", "limits": "There is no silicon channel, gate metal or fixed charge, and the layer was put at the interface by hand. The potentials have no explicit long-range electrostatics. PET-MAD's energies favour large dipoles more than r²SCAN's do, so it probably exaggerates differences between layers. The slab's free faces can set its gap. The melt's height is fixed by an assumed volume for each oxide, which the added thickness mostly repeats.", "note": "This is one small glass. Its step scatters from glass to glass by 0.6 to 1.2 V, depending on the layer, so only the mean of many is a prediction. A state's shares are as the DFT code divides it among the atoms, and another division would give other shares.", "zero_of_the_shifts": "The blank only adds HfO₂ to HfO₂, which should shift nothing, yet its vacuum step lies 0.21 ± 0.05 V from that of the stack with no layer, for an unknown cause. So the zero of these shifts is unsure by about that much, and those from the blank were mostly more negative than the measured ones.", "threshold_shift_of_all_cells_V": {"mean": -0.295, "standard_error": 0.068, "cells": 122, "mean_from_the_stack_with_no_layer": -0.094}, "r2SCAN": {"vacuum_step_hafnia_less_silica_eV": -0.364, "slab_gap_eV": 1.057, "highest_filled_state_shares": {"Si": 0.0, "O": 0.95, "Hf": 0.04, "U": 0.01}, "lowest_empty_state_shares": {"Si": 0.0, "O": 0.11, "Hf": 0.0, "U": 0.89}, "threshold_shift_V": -0.788, "largest_force_left_eV_per_angstrom": 0.082, "dopants": {"U": {"effective_coordination_number": 4.46, "oxygen_bond_angstrom": 2.008, "share_of_its_oxygens_on_Si": 0.37, "share_of_its_oxygens_on_Hf": 0.58}}, "Si_O_Si_bridges": 42, "oxygens_on_one_Si": 12, "O_O_bonds": 0}, "structure_from_the_learned_potentials": {"cell_angstrom": [10.5, 10.5, 29.0], "elements": "Si O O O O Si O Si O O O O O O O O Si O O O O Si Si O Si Si Si Si O O O O O O O O O Si O O O Si Si O O O Si O Si Si Si Si O O Si O O O O O O O Si Si O O Si Si O Si O O Hf O O O Hf O O Hf O Hf Hf Hf O O O Hf Hf Hf O O O O O O O O O O O Hf O Hf Hf O O O Hf Hf O Hf O Hf O O O O O Hf Hf O O O O O Hf O O O O Hf Hf O Hf O O O O O O O Hf Hf O O O O U O O O O U O U O U O O", "tags": "1111100110011010000000000111011101111111110010011001101101101011000000012121111111212112121212121221222211211111112122222122211122122111222212221111111111111111", "positions_angstrom": [[2.929, 0.534, 11.385], [7.247, 4.926, 12.196], [6.001, 1.677, 12.847], [2.898, 7.399, 11.95], [4.205, 10.384, 10.723], [8.188, 0.898, 7.071], [1.486, 5.811, 5.422], [4.873, 2.751, 12.313], [0.483, 7.852, 11.656], [5.612, 6.841, 7.418], [10.018, 4.666, 8.681], [8.02, 3.235, 10.233], [2.162, 8.162, 17.059], [2.063, 1.444, 8.042], [6.139, 8.912, 15.462], [3.98, 1.221, 6.093], [5.26, 0.381, 6.664], [0.76, 6.857, 7.737], [5.217, 0.581, 8.264], [10.128, 4.132, 6.175], [8.543, 2.496, 7.397], [6.962, 6.324, 8.217], [1.515, 7.2, 6.331], [6.756, 0.891, 6.259], [4.861, 9.972, 9.373], [1.528, 6.606, 11.473], [9.223, 2.265, 10.816], [7.547, 6.032, 13.35], [9.312, 0.175, 6.096], [5.486, 3.476, 10.978], [8.82, 9.088, 10.597], [1.201, 5.345, 12.407], [3.102, 7.544, 6.545], [9.98, 4.404, 14.129], [2.279, 5.056, 15.178], [3.468, 1.972, 11.867], [6.278, 9.4, 9.944], [0.422, 4.012, 12.905], [1.728, 0.296, 10.332], [10.152, 1.513, 9.639], [6.637, 5.471, 9.598], [3.087, 8.578, 13.063], [1.259, 4.335, 6.135], [4.125, 8.691, 8.68], [1.576, 5.951, 9.973], [7.865, 5.227, 7.351], [2.407, 1.551, 6.412], [8.849, 6.85, 12.821], [6.078, 8.681, 13.89], [0.943, 5.465, 8.558], [9.067, 4.085, 7.43], [7.744, 9.158, 9.365], [7.719, 5.486, 14.897], [0.387, 9.993, 7.961], [7.404, 0.905, 13.102], [5.913, 0.17, 19.206], [1.448, 0.438, 5.716], [8.427, 1.172, 11.798], [4.612, 8.927, 13.303], [7.754, 7.709, 8.65], [10.157, 3.264, 11.673], [8.077, 10.421, 8.416], [6.869, 4.305, 10.732], [1.315, 8.355, 15.705], [0.643, 8.482, 5.778], [5.111, 9.277, 6.339], [0.287, 9.986, 6.338], [4.492, 8.036, 7.223], [2.027, 2.975, 5.678], [0.948, 0.635, 8.962], [1.867, 4.512, 7.638], [6.403, 7.175, 13.4], [8.375, 9.7, 22.04], [4.481, 3.79, 13.452], [4.494, 9.693, 23.526], [8.164, 1.072, 14.485], [7.174, 1.706, 18.603], [2.299, 8.252, 14.41], [2.971, 4.01, 17.694], [9.75, 5.541, 15.756], [5.006, 5.931, 16.049], [5.556, 7.265, 19.647], [0.54, 0.939, 23.137], [10.427, 0.844, 19.539], [7.26, 0.951, 21.756], [8.548, 6.165, 19.909], [3.421, 6.219, 19.904], [5.792, 0.946, 23.15], [4.151, 4.242, 19.315], [3.132, 6.184, 22.046], [3.124, 9.673, 19.951], [1.685, 9.686, 23.564], [10.485, 4.406, 17.225], [4.494, 6.188, 23.527], [0.541, 9.352, 19.304], [1.686, 6.184, 23.564], [1.489, 2.899, 13.422], [6.939, 6.2, 23.578], [1.689, 2.685, 23.563], [6.975, 8.162, 18.639], [4.544, 4.444, 21.562], [0.542, 7.937, 23.141], [4.54, 0.941, 21.565], [0.541, 4.437, 23.14], [5.762, 9.533, 17.374], [0.255, 2.996, 19.254], [4.497, 2.696, 23.519], [8.324, 2.706, 19.967], [1.283, 2.798, 17.495], [6.698, 5.156, 16.834], [7.714, 3.583, 17.715], [3.998, 0.94, 19.164], [8.488, 5.997, 17.332], [9.188, 4.396, 18.966], [9.787, 0.951, 21.553], [3.14, 2.669, 20.011], [9.792, 7.945, 21.557], [4.544, 7.936, 21.568], [9.744, 9.7, 23.511], [5.791, 4.446, 23.152], [8.377, 6.2, 22.045], [5.522, 3.497, 16.081], [7.262, 7.948, 21.76], [6.94, 2.698, 23.572], [6.937, 9.698, 23.569], [9.23, 9.012, 14.352], [9.052, 0.186, 16.201], [0.241, 7.179, 15.545], [2.013, 0.936, 21.749], [9.746, 6.194, 23.519], [2.616, 2.112, 15.713], [8.375, 2.701, 22.041], [3.13, 9.687, 22.047], [5.359, 2.655, 18.856], [9.089, 8.124, 18.986], [7.137, 0.509, 16.923], [9.789, 4.448, 21.556], [2.018, 7.935, 21.756], [7.262, 4.453, 21.761], [2.014, 4.436, 21.75], [4.439, 8.125, 18.373], [9.748, 2.696, 23.513], [5.793, 7.944, 23.154], [3.13, 2.688, 22.042], [0.161, 0.404, 13.25], [8.68, 9.836, 19.969], [5.777, 5.475, 18.743], [2.54, 10.116, 12.676], [3.882, 4.276, 15.498], [4.166, 0.189, 17.343], [1.718, 1.095, 18.473], [7.066, 9.738, 12.992], [0.596, 6.851, 18.937], [2.103, 8.029, 19.106], [0.065, 1.842, 15.952], [1.384, 1.148, 14.497], [0.759, 9.899, 15.701], [9.382, 8.865, 12.538], [9.25, 1.13, 18.01], [9.154, 8.968, 17.208]]}, "structure_after_r2SCAN": {"cell_angstrom": [10.5, 10.5, 29.0], "elements": "Si O O O O Si O Si O O O O O O O O Si O O O O Si Si O Si Si Si Si O O O O O O O O O Si O O O Si Si O O O Si O Si Si Si Si O O Si O O O O O O O Si Si O O Si Si O Si O O Hf O O O Hf O O Hf O Hf Hf Hf O O O Hf Hf Hf O O O O O O O O O O O Hf O Hf Hf O O O Hf Hf O Hf O Hf O O O O O Hf Hf O O O O O Hf O O O O Hf Hf O Hf O O O O O O O Hf Hf O O O O U O O O O U O U O U O O", "tags": "1111100110011010000000000111011101111111110010011001101101101011000000012121111111212112121212121221222211211111112122222122211122122111222212221111111111111111", "positions_angstrom": [[2.894, 0.501, 11.339], [7.211, 4.777, 12.086], [5.91, 1.576, 12.674], [2.902, 7.311, 11.879], [4.181, 10.347, 10.716], [8.188, 0.898, 7.071], [1.486, 5.811, 5.422], [4.824, 2.697, 12.152], [0.481, 7.746, 11.707], [5.612, 6.841, 7.418], [10.018, 4.666, 8.681], [7.966, 3.195, 10.052], [2.002, 7.862, 16.878], [2.063, 1.444, 8.042], [6.15, 8.722, 15.267], [3.98, 1.221, 6.093], [5.26, 0.381, 6.664], [0.76, 6.857, 7.737], [5.217, 0.581, 8.264], [10.128, 4.132, 6.175], [8.543, 2.496, 7.397], [6.962, 6.324, 8.217], [1.515, 7.2, 6.331], [6.756, 0.891, 6.259], [4.861, 9.972, 9.373], [1.525, 6.506, 11.472], [9.157, 2.244, 10.681], [7.469, 5.928, 13.191], [9.312, 0.175, 6.096], [5.438, 3.393, 10.809], [8.861, 9.065, 10.549], [1.206, 5.205, 12.354], [3.102, 7.544, 6.545], [9.885, 4.256, 13.995], [2.176, 4.874, 14.97], [3.394, 1.963, 11.741], [6.284, 9.408, 9.942], [0.353, 3.891, 12.79], [1.686, 0.23, 10.319], [10.148, 1.513, 9.562], [6.591, 5.465, 9.563], [3.078, 8.513, 12.96], [1.259, 4.335, 6.135], [4.125, 8.691, 8.68], [1.584, 5.92, 9.96], [7.865, 5.227, 7.351], [2.407, 1.551, 6.412], [8.776, 6.767, 12.672], [6.054, 8.565, 13.694], [0.943, 5.465, 8.558], [9.067, 4.085, 7.43], [7.748, 9.157, 9.357], [7.635, 5.398, 14.731], [0.387, 9.993, 7.961], [7.321, 0.815, 12.9], [5.757, -0.039, 18.954], [1.448, 0.438, 5.716], [8.351, 1.15, 11.632], [4.593, 8.9, 13.157], [7.754, 7.709, 8.65], [10.066, 3.276, 11.512], [8.077, 10.421, 8.416], [6.817, 4.23, 10.605], [1.233, 8.156, 15.51], [0.643, 8.482, 5.778], [5.111, 9.277, 6.339], [0.287, 9.986, 6.338], [4.492, 8.036, 7.223], [2.027, 2.975, 5.678], [0.948, 0.635, 8.962], [1.867, 4.512, 7.638], [6.317, 7.062, 13.157], [8.201, 9.477, 21.786], [4.452, 3.744, 13.286], [4.32, 9.47, 23.273], [8.076, 0.939, 14.286], [7.01, 1.533, 18.354], [2.329, 8.156, 14.312], [2.842, 3.862, 17.476], [9.654, 5.404, 15.599], [4.882, 5.784, 15.869], [5.421, 7.067, 19.439], [0.366, 0.716, 22.884], [10.266, 0.618, 19.304], [7.086, 0.728, 21.503], [8.364, 5.944, 19.681], [3.244, 6.006, 19.653], [5.617, 0.723, 22.897], [4.026, 4.032, 19.106], [2.958, 5.961, 21.792], [2.945, 9.456, 19.701], [1.511, 9.463, 23.311], [10.36, 4.212, 17.034], [4.32, 5.965, 23.274], [0.407, 9.107, 19.043], [1.512, 5.961, 23.311], [1.306, 2.643, 13.248], [6.765, 5.977, 23.325], [1.515, 2.462, 23.31], [6.821, 7.946, 18.399], [4.37, 4.221, 21.309], [0.368, 7.714, 22.888], [4.366, 0.718, 21.312], [0.367, 4.214, 22.887], [5.614, 9.329, 17.161], [0.112, 2.767, 19.065], [4.323, 2.473, 23.266], [8.163, 2.494, 19.723], [1.171, 2.637, 17.332], [6.596, 5.026, 16.655], [7.592, 3.431, 17.496], [3.839, 0.728, 18.912], [8.397, 5.88, 17.15], [9.064, 4.182, 18.792], [9.613, 0.728, 21.3], [2.973, 2.463, 19.744], [9.617, 7.722, 21.304], [4.37, 7.713, 21.314], [9.57, 9.477, 23.258], [5.617, 4.223, 22.899], [8.203, 5.977, 21.792], [5.43, 3.369, 15.914], [7.088, 7.725, 21.507], [6.766, 2.474, 23.319], [6.763, 9.475, 23.316], [8.995, 8.851, 14.305], [8.859, -0.021, 16.012], [0.159, 7.014, 15.204], [1.839, 0.713, 21.496], [9.572, 5.972, 23.265], [2.498, 1.975, 15.545], [8.201, 2.478, 21.788], [2.956, 9.464, 21.794], [5.193, 2.442, 18.598], [8.934, 7.88, 18.751], [6.97, 0.335, 16.689], [9.615, 4.225, 21.303], [1.844, 7.712, 21.502], [7.088, 4.23, 21.508], [1.84, 4.213, 21.497], [4.293, 7.933, 18.177], [9.574, 2.473, 23.26], [5.619, 7.721, 22.901], [2.956, 2.465, 21.789], [0.061, 0.113, 13.096], [8.544, 9.619, 19.703], [5.637, 5.281, 18.534], [2.516, 10.066, 12.624], [3.782, 4.121, 15.33], [4.013, -0.03, 17.088], [1.556, 0.878, 18.227], [7.028, 9.628, 12.786], [0.439, 6.603, 18.756], [1.951, 7.784, 18.925], [-0.028, 1.644, 15.737], [1.289, 0.932, 14.382], [0.648, 9.687, 15.537], [9.348, 8.762, 12.508], [9.103, 0.955, 17.772], [9.007, 8.769, 17.001]]}, "run_times": ["melt and quench of 2 cells with the learned potential PET-MAD, 64 runs (160 atoms): 1,976 to 4,891 s each on 4 vCPUs (AMD EPYC, Intel Xeon).", "r²SCAN relaxation, 128 runs (160 atoms): 357 to 4,882 s each on 16 vCPUs (AMD EPYC, Intel Xeon).", "HSE06 single point, 4 runs (160 atoms): 571 to 777 s each on 16 vCPUs (AMD EPYC)."]}